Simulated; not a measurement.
{"formula": "Zr2Cd", "space_group": "I4/mmm", "property": "Bader charges", "method": {"name": "r²SCAN, with Bader's analysis of the density", "program": "our DFT code", "known_error": "In our tests on over 100 crystals, our DFT code's and VASP's mean charges of an element differed by 0.01 e in the median, and by about 0.3 e at most, in perchlorates, where our DFT code's match a calculation with all the electrons."}, "notes": ["A Bader charge is not an oxidation state: in a salt it's usually smaller, and in an alloy it also counts how the atoms share the space.", "Our own script averages the atoms' charges, and gives any maximum of the density on a bond between two like atoms of a non-metal or metalloid to those atoms.", "Electrons between the atoms, as in an electride, count as an atom's unless the density has a maximum there."], "values": {"mean_charges_e": {"Zr": 0.45, "Cd": -0.83}, "mean_basin_volumes_Å3": {"Zr": 20.5, "Cd": 25.4}, "electrons_outside_the_atoms_per_formula_unit": 0.08}, "structure": {"cell": {"a": 3.091, "c": 13.974}, "sites": [["Zr", "4e", 0, 0, 0.3313], ["Cd", "2a", 0, 0, 0]], "relaxed_in": "r²SCAN", "starting_structure": "a calculated one from the Materials Project"}, "ground_state": {"method": "r²SCAN", "program": "our DFT code", "energy_above_hull_meV_per_atom": 0, "magnetic_order": "none"}, "notes_on_the_results": {"notes": ["The density has maxima away from the nuclei, whose 0.08 electrons per formula unit belong to no atom."]}, "run_times": {"this_property": ["Our DFT code, r²SCAN single point with Bader charges (3 atoms, 3,087 k-points): 15 s on 4 vCPUs (AMD EPYC)."]}}